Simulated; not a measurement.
{"formula": "Y2Mo3Si4", "space_group": "P2_1/c", "property": "core-level shift in X-ray photoemission", "of": {"line": "Si 2p", "reference": "silicon, in space group 227"}, "method": {"name": "r²SCAN without spin–orbit coupling, with a core electron lifted to the Fermi level on one atom in a supercell of 72 atoms, and the valence electrons relaxed (ΔSCF). Our own script subtracts the reference crystal's result", "program": "VASP 6.6.1, with our DFT code and pydefect 0.10.1 for a charged supercell's images", "known_error": "In our tests on 43 lines of metals it missed the measured shifts by 0.3 eV on average, and Pd's and Pt's in intermetallics were about 0.6 too high."}, "notes": ["The reference is counted from its valence band's top, so the shift is higher than it would be from its Fermi level, by up to its gap. The reference's hole is corrected for its periodic images, and that is subtracted with it.", "The sites of Si are numbered as the structure lists them, and a value without a site is the mean over its atoms.", "A positive shift is a higher binding energy than the reference's. The initial-state part is from the level's depth in the ground state, and the screening part is positive where the hole is screened less well than in the reference. Satellites, vibrations and surfaces are left out.", "The level's depth is from the crystal's own cell, and the screening part from two runs of the supercell with the same settings, with the hole and without. There the hole's atom is a species of its own, and the others may have softer PAW files.", "The reference was calculated at its measured structure.", "The remaining notes are on the crystal's structure and ground state.", "A real form can lie above another if it is made at high pressure or temperature. DFT can also misrank two forms, as r²SCAN puts rutile above anatase, and hcp Co above bcc."], "caution": "The crystal's structure or ground state is in some doubt; see the notes after the results.", "structure": {"cell": {"a": 6.848, "b": 6.913, "c": 6.737, "beta": 108.86}, "sites": [["Y", "4e", 0.3088, 0.17, 0.4374], ["Mo", "2a", 0, 0, 0], ["Mo", "4e", 0.2497, 0.6624, 0.2513], ["Si", "4e", 0.0056, 0.6313, 0.8727], ["Si", "4e", 0.4094, 0.5454, 0.6307]], "relaxed_in": "r²SCAN", "starting_structure": "a calculated one from the Materials Project"}, "values": {"binding_energy_from_the_fermi_level_eV": 98.66, "binding_energy_shift_eV": -0.13, "initial_state_part_eV": 0.13, "screening_part_eV": -0.26, "binding_energy_from_the_fermi_level_by_site_eV": {"Si1": 98.75, "Si2": 98.56}, "binding_energy_shift_by_site_eV": {"Si1": -0.04, "Si2": -0.23}, "initial_state_part_by_site_eV": {"Si1": 0.2, "Si2": 0.05}, "screening_part_by_site_eV": {"Si1": -0.24, "Si2": -0.28}, "counted_from": "the Fermi level", "reference_counted_from": "the valence band's top"}, "ground_state": {"method": "r²SCAN", "program": "our DFT code", "energy_above_hull_meV_per_atom": 7, "magnetic_order": "none"}, "notes_on_the_results": {"notes": ["The remaining notes are on the crystal's structure and ground state.", "The crystal lies 7 meV per atom above another structure of this formula, one built by analogy with a form of Lu₂Mo₃Si₄, in space group Pnma."]}, "run_times": {"this_property": ["Our DFT code, r²SCAN DFPT permittivity and Born charges with their ground state (2 atoms, 9×9×9 k-mesh, further k-points of its own for the field's response): 3 s on 4 vCPUs (AMD EPYC).", "pydefect, image-charge correction: 2 s on 4 vCPUs (AMD EPYC).", "Its runs, timed or not, include those on its reference."]}}